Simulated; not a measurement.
{"formula": "CeNiGe", "space_group": "P6_3/mmc", "property": "relaxed structure and formation energy", "method": {"name": "r²SCAN", "program": "dft", "known_error": "On alloys and other crystals with few anions or none in our tests, it missed measured formation enthalpies by 0.05 eV per atom and volumes by 1.5% on average. Its competing phases and elements may have used any of our builds. Put on one zero, their energies agreed within 0.13 meV per atom in nine of ten, but about one magnetic run in fifty ended in another state."}, "notes": ["A learned potential took the relaxation's first steps, and DFT finished it. No distortion of lower symmetry was looked for, except any that an order of spins or orbitals brings, so the crystal may be unstable against one.", "The hull is built from a list of measured and predicted phases of these elements, in the same method. Most of those were relaxed by a learned potential and then loosely by DFT, which in a few left the potential's cell as it was.", "In our tests the cohesive energies of 22 transition metals missed by 0.4 eV per atom on average, and a compound carries its elements' errors in proportion.", "The formation energy is relative to fcc Ce, ferromagnetic fcc Ni and diamond Ge.", "r²SCAN leaves the 4f electron of trivalent Ce at the Fermi level, which can make an insulator a metal. A partly filled 4f shell has several states in r²SCAN, and a calculation can end in one that is up to 0.1 eV per atom above the lowest.", "Its gap is called direct or indirect in the zone of the magnetic cell, which is twice as large as the crystal's primitive cell and folds its bands.", "In our tests on intermetallic compounds and pnictides of trivalent Ce, HSE06 closed so narrow a gap in about half, and widened it in most others. So the gap in r²SCAN can be too wide as well as too narrow, and the crystal may be a metal.", "r²SCAN can choose the wrong magnetic order, or give one to a crystal that really has none.", "The moment on Ce is the spin alone, without the orbital moment, which opposes the spin and is usually larger."], "caution": "Some of these results are doubtful; see the notes after them.", "values": {"formation_energy_eV_per_atom": -0.75, "energy_above_hull_meV_per_atom": 0, "cohesive_energy_eV_per_atom": 4.92, "band_gap_eV": 0.09, "gap_is_direct": false, "least_direct_gap_eV": 0.1, "density_g_per_cm3": 7.8, "volume_Å3_per_atom": 19.26, "magnetic_order": "antiferromagnetic", "kind_of_order_is_decided_in_this_method": true, "net_moment_μB_per_formula_unit": 0.0, "dimensions_of_bonding": 3, "is_polar": false, "nearest_neighbours_Å": {"Ni–Ge": 2.41, "Ce–Ni": 3.08}, "neighbours": {"Ce": "6 Ni at 3.08 Å, 6 Ge at 3.08 Å and 2 Ce at 3.84 Å", "Ni": "3 Ge at 2.41 Å and 6 Ce at 3.08 Å", "Ge": "3 Ni at 2.41 Å and 6 Ce at 3.08 Å"}, "lowest_mixture_of_other_formulas": [{"formula": "Ce3Ni4Ge4", "space_group": "Immm", "share_of_atoms": 0.657, "formation_energy_eV_per_atom": -0.727, "structure_is_by_analogy": true}, {"formula": "Ce3NiGe2", "space_group": "Pnma", "share_of_atoms": 0.284, "formation_energy_eV_per_atom": -0.76, "structure_is_from": "the Materials Project"}, {"formula": "Ce5Ni19", "space_group": "R-3m", "share_of_atoms": 0.06, "formation_energy_eV_per_atom": -0.317, "structure_is_by_analogy": true}], "energy_above_that_mixture_meV_per_atom": -37}, "measured": ["The calculation began from the structure of COD 1533359 (Journal of Solid State Chemistry 177, 752, 2004).", "Measured on CeNiGe (Pnma): volume 18.83 Å³/atom (diffraction)."], "structure": {"cell": {"a": 4.17, "c": 7.67}, "sites": [["Ce", "2a", 0, 0, 0], ["Ni", "2c", "1/3", "2/3", 0.25], ["Ge", "2d", "1/3", "2/3", 0.75]], "relaxed_in": "r²SCAN", "before_relaxation": {"source": "a measured one from the Crystallography Open Database", "space_group": "Pnma", "cell": {"a": 7.247, "b": 4.308, "c": 7.238}, "sites": [["Ce", "4c", 0.004, 0.25, 0.2084], ["Ni", "4c", 0.298, 0.25, 0.919], ["Ge", "4c", 0.197, 0.25, 0.5955]]}}, "notes_on_the_results": {"notes": ["The crystal's relaxation began in space group Pnma with 12 atoms in the primitive cell, and ended within 0.03 Å of the higher symmetry of space group P6_3/mmc.", "Another structure of this formula, one built by analogy with a form of CeNiSi, in space group I4_1md, lies 14 meV per atom above the crystal.", "Not all of this formula's structures in our list were calculated, and another may lie nearer to the crystal in energy than the one that is 14 meV per atom higher.", "The relaxed crystal is itself among the listed phases, one from the Materials Project, and the Materials Project or the COD lists a sample in that entry's space group, which needn't be the relaxed crystal's."]}, "run_times": {"relaxation_and_ground_state": ["r²SCAN single point, 4 runs (12 atoms): from 24 s (54 k-points, spin-polarised) to 42 s (168 k-points, spin-polarised) on 4 vCPUs (AMD EPYC), summing to 2.1 min.", "r²SCAN single point, 18 runs (spin-polarised, light settings): from 11 s (12 atoms, 192 k-points) to 59 s (24 atoms, 96 k-points) on 16 vCPUs (AMD EPYC), summing to 9.4 min.", "r²SCAN relaxation, 13 runs: from 13 s (12 atoms, 90 k-points, spin-polarised, 5 steps) to 73 s (24 atoms, 90 k-points, spin-polarised, 6 steps) on 16 vCPUs (AMD EPYC), summing to 8.0 min.", "r²SCAN single point with band energies, 3 runs (12 atoms, 168 k-points, spin-polarised): from 26 s (bands at 16 k-points) to 50 s (bands at 121 k-points) on 16 vCPUs (AMD EPYC), summing to 1.7 min.", "Together these used 5.2 vCPU-hours."]}}